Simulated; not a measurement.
{"formula": "Ba4Sr", "space_group": "I4/m", "property": "magnetic moments under pressure", "method": {"name": "r²SCAN, from cells of slightly less and more volume with the shape and atoms relaxed, at 0 K", "program": "dft", "known_error": "In our tests of r²SCAN on three strongly magnetic metals, the net moment's fall with pressure was within 12% of the measured one in two of them, but three times too small in YFe₂, and in 29 crystals whose d ln m/d ln V was 1 or more, another meta-GGA found no magnetic order in half, and typically differed by a factor of two in the rest."}, "caution": "Some of these results are doubtful; see the notes after them.", "structure": {"cell": {"a": 9.765, "c": 6.823}, "sites": [["Ba", "8h", 0.1997, 0.3977, 0], ["Sr", "2a", 0, 0, 0]], "relaxed_in": "r²SCAN", "starting_structure": "a calculated one from the Alexandria database"}, "values": {"log_moment_slope_with_log_volume": -0.16, "hydrostatic_bulk_modulus_GPa": 8.9}, "ground_state": {"method": "r²SCAN", "program": "dft", "energy_above_hull_meV_per_atom": 22, "magnetic_order": "ferromagnetic"}, "notes_on_the_results": {"notes": ["With 2% less and more volume (steps of 0.02 in ln V), and the shape and atoms relaxed, in the same magnetic order, the pressure changes by +0.18 and −0.17 GPa, which is a bulk modulus of 8.9 GPa. Each 1% of volume changes a by 0.34% and c by 0.32%.", "The integral of the spin density's size, which is 0.54 μB per atom, changes by +0.30% when squeezed and by −0.33% when stretched, so d ln m/d ln V is −0.16. The net moment changes by +0.016 and −0.014 μB per formula unit.", "In this method a strain lowers the structure's energy, so it is mechanically unstable, and these results are for it with its symmetry kept.", "The remaining notes are on the crystal's structure and ground state.", "Another structure of this formula, one from Alexandria in space group R-3m, lies 8 meV per atom below the crystal.", "DFT often gives a metal weak moments that the real one lacks, so this one's may not be real."]}, "run_times": {"this_property": ["r²SCAN relaxation in a fixed cell, 7 runs (5 atoms, 320 k-points, spin-polarised, 1 step): 18 to 48 s each on 16 vCPUs (Intel Xeon), summing to 3.0 min."]}}